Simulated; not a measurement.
{"formula": "Y5ScMg6", "space_group": "Cmmm", "property": "a calculation that gave no result", "of": {"calculation": "small strains"}, "method": {"name": "small strains, for the crystal as relaxed in r²SCAN", "program": "The DFT code for the ground state"}, "caution": "The crystal's structure or ground state is in some doubt; see the notes after the results.", "structure": {"cell": {"a": 5.338, "b": 16.031, "c": 7.577}, "sites": [["Y", "2a", 0, 0, 0], ["Y", "4i", 0, 0.3303, 0], ["Y", "4j", 0, 0.3343, 0.5], ["Sc", "2d", 0, 0, 0.5], ["Mg", "4l", 0, 0.5, 0.2574], ["Mg", "8n", 0, 0.1629, 0.2568]], "relaxed_in": "r²SCAN", "starting_structure": "a calculated one from the Alexandria database"}, "ground_state": {"method": "r²SCAN", "program": "dft", "energy_above_hull_meV_per_atom": 7, "magnetic_order": "ferromagnetic", "kind_of_order_is_decided_in_this_method": false}, "notes_on_the_results": {"notes": ["A strained cell's electrons did not reach self-consistency.", "The remaining notes are on the crystal's structure and ground state.", "The magnetic order is undecided, since the lowest states are too close to rank with confidence. DFT often gives a metal weak moments that the real one lacks, so this one's may not be real."]}, "run_times": {"this_calculation": ["r²SCAN relaxation in a fixed cell for the elastic constants, 6 runs (12 atoms, 1,296 k-points, spin-polarised): from 1.8 min (2 steps) to 5.0 min (3 steps) on 16 vCPUs (AMD EPYC), summing to 23 min.", "r²SCAN relaxation in a fixed cell for the elastic constants, 3 runs (12 atoms, 1,296 k-points, spin-polarised): from 13 min (3 steps) to 25 min (4 steps) on 16 vCPUs, summing to 52 min.", "r²SCAN relaxation in a fixed cell for the elastic constants, with its SCF unconverged, 9 runs (12 atoms, 1,296 k-points, spin-polarised): 12 to 34 min each on 16 vCPUs (AMD EPYC), summing to 3.3 h.", "Together these used 72 vCPU-hours."]}}